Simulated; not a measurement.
{"formula": "AgGaTe2", "space_group": "I-42d", "property": "sound speeds, the Debye temperature, and rough estimates of the thermal conductivity", "method": {"name": "Christoffel's equation for sound, starting from the crystal as relaxed in RPBE", "program": "dft", "run_in": "RPBE", "by_quantity": ["Debye temperature, longitudinal speed of sound, transverse speed of sound: RPBE, from the elastic constants"], "in_general": "The elastic constants, from strained cells in the ground state's own method, give the speeds and the Debye temperature. Cahill's model gives the conductivity of a glass, and Slack's formula a rough one for the crystal, with no scattering calculated and the anharmonicity guessed from Poisson's ratio. In our test on 51 measured crystals, with r²SCAN's elastic constants, Slack's was typically off by a factor of 2.6, either way. The ground state's own program gives the stresses. Our own scripts fit the elastic constants to them, and apply the published formulas."}, "values": {"longitudinal_sound_speed_of_a_polycrystal_in_km/s": 3.19, "shear_sound_speed_of_a_polycrystal_in_km/s": 1.7, "Debye_mean_of_the_sound_speeds_in_km/s": 1.89, "highest_sound_speed_in_any_direction_in_km/s": 3.4, "lowest_sound_speed_in_any_direction_in_km/s": 1.34, "acoustic_impedance_of_a_polycrystal_in_MRayl": 17.4, "Debye_temperature_from_the_elastic_constants_in_K": 175, "least_lattice_thermal_conductivity_at_300_K_by_Cahill's_model_in_W/(m_K)": 0.35, "lattice_thermal_conductivity_at_300_K_by_Slack's_formula_in_W/(m_K)": 1.5}, "structure": {"cell": {"a": 6.512, "c": 12.464}, "sites": [["Ag", "4a", 0, 0, 0], ["Ga", "4b", 0, 0, 0.5], ["Te", "8d", 0.2691, 0.25, 0.125]], "relaxed_in": "RPBE", "starting_structure": "a measured one from the Crystallography Open Database"}, "notes_on_the_results": {"notes": ["Sound, from the elastic constants by the DFT code's RPBE: in a polycrystal 3.19 km/s lengthwise and 1.70 in shear, from a bulk modulus of 34.4 GPa, a shear modulus of 15.8 GPa and a density of 5.44 g/cm³. Its acoustic impedance is 17.4 MRayl.", "The three waves' speeds in km/s are 3.00, 1.98 and 1.97 along a; 2.92, 1.98 and 1.98 along c. Over all directions they range from 1.34 to 3.40.", "Debye temperature: 175 K, from a mean speed of 1.89 km/s, which is over the single crystal's directions and weights the slowest waves most.", "Cahill's model gives 0.35 W/(m K) at 300 K for the conductivity that its lattice would have as a glass, which is roughly the least that it could have.", "Slack's formula gives 1.5 W/(m K) at 300 K, for 8 atoms in the primitive cell and a Grüneisen parameter of 1.78, which is only guessed from Poisson's ratio, 0.30. No scattering of phonons was calculated."]}, "run_times": {"this_calculation": ["RPBE relaxation in a fixed cell for the elastic constants, 4 runs (8 atoms, 11×11×11 k-mesh): from 50 s (4 steps) to 2.2 min (5 steps) on 16 vCPUs (AMD EPYC), summing to 6.2 min."]}}